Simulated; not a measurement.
{"formula": "PbTe2", "space_group": "Pa-3", "property": "Seebeck coefficient against doping and temperature", "of": {"carriers": "holes"}, "method": {"name": "Boltzmann equation at a constant relaxation time, on HSE06's bands with spin–orbit coupling, as our own script fitted them to its levels and r²SCAN's", "program": "The DFT code and BoltzTraP2 26.3.1", "known_error": "In our tests on five undoped semimetals at 300 K, it had the wrong sign in two, and missed the measured coefficients by 8 to 79 μV/K, while it gave another, Fe₂VAl, a false gap of about 1 eV. In later tests with the DFT code on ScAs and WSi₂, whose bands overlap by over 1 eV, it had the right signs, and missed their small coefficients by up to 7 μV/K. In our tests on 16 doped crystals with gaps under 1 eV in r²SCAN, it missed 66 measured coefficients by 20 μV/K in the median, and nine in ten by under 70."}, "notes": ["BoltzTraP2 interpolated the bands from 41 k-points that symmetry leaves distinct, and misses further points near the edges by about 2 meV.", "Each mass is that of one parabolic band with as many holes and the same conductivity or Seebeck coefficient. Those are of the holes alone, and count the undoped crystal's own among them.", "While one sign of carrier conducts, the coefficient depends on how the relaxation time changes with energy, and not on its length. The second set of values has scattering in proportion to the density of states, which in doped crystals missed measurements by more, nearly always falling short, and sometimes had the wrong sign.", "Doping only moves the Fermi level in the static crystal's bands, which is crude at 10²¹ per cm³. Phonon drag and polarons are left out, and whether the crystal can be so doped or so heated isn't calculated.", "The remaining notes are on the crystal's structure and ground state.", "Without spin–orbit coupling, the gap in r²SCAN+rVV10 of a compound of Pb, Bi or Po can be far wider than the real one, as it is in PbTe and Bi₂Te₃.", "With spin–orbit coupling a gap in r²SCAN+rVV10 is usually too narrow, so it needn't be nearer the real one than the gap without."], "caution": "Some of these results are doubtful; see the notes after them.", "values": {"net_doping_per_cm3": [1e+18, 1e+19, 1e+20, 1e+21], "seebeck_coefficient_microvolt_per_K": {"300 K": [85, 127, 42, null], "600 K": [56, 149, 81, null], "900 K": [82, 110, 114, null]}, "seebeck_coefficient_with_scattering_by_density_of_states_microvolt_per_K": {"300 K": [-77, 38, 14, null], "600 K": [-43, -12, 28, null], "900 K": [-2, 7, 36, null]}, "conductivity_over_relaxation_time_1e18_per_ohm_m_s": {"300 K": [0.27, 1.3, 10, null], "600 K": [0.97, 1.5, 10, null], "900 K": [2.7, 3.1, 9.8, null]}, "undoped_seebeck_coefficient_microvolt_per_K": {"300 K": -39, "600 K": 36, "900 K": 78}, "undoped_seebeck_coefficient_with_scattering_by_density_of_states_microvolt_per_K": {"300 K": -53, "600 K": -44, "900 K": -3}, "undoped_conductivity_over_relaxation_time_1e18_per_ohm_m_s": {"300 K": 0.27, "600 K": 0.95, "900 K": 2.7}, "undoped_carriers_of_each_sign_per_cm3": {"300 K": 5e+17, "600 K": 4.8e+18, "900 K": 1.9e+19}, "fermi_level_below_the_valence_band_top_eV": {"300 K": [-0.01, 0.07, 0.29, null], "600 K": [-0.01, 0.05, 0.27, null], "900 K": [0.04, 0.06, 0.25, null]}, "conductivity_mass_in_electron_masses": {"300 K": [0.22, 0.22, 0.27, null], "600 K": [0.23, 0.24, 0.28, null], "900 K": [0.26, 0.26, 0.29, null]}, "seebeck_mass_in_electron_masses": {"300 K": [0.22, 0.23, 0.3, null], "600 K": [0.25, 0.25, 0.31, null], "900 K": [0.28, 0.28, 0.32, null]}, "highest_power_factor_over_relaxation_time_1e10_W_per_m_K2_s": {"300 K": 2.1, "600 K": 6.8, "900 K": 13}, "doping_at_that_power_factor_per_cm3": {"300 K": 2e+19, "600 K": 7e+19, "900 K": 2e+20}, "seebeck_coefficient_at_that_power_factor_microvolt_per_K": {"300 K": 104, "600 K": 95, "900 K": 96}, "with_a_coefficient_of_at_least_100_microvolt_per_K": {"highest_power_factor_over_relaxation_time_1e10_W_per_m_K2_s": {"600 K": 6.8, "900 K": 13}, "doping_at_that_power_factor_per_cm3": {"600 K": 6e+19, "900 K": 1e+20}, "seebeck_coefficient_at_that_power_factor_microvolt_per_K": {"600 K": 101, "900 K": 100}}, "gap_of_these_bands_eV": 0.0}, "structure": {"cell": {"a": 7.683}, "sites": [["Pb", "4a", 0, 0, 0], ["Te", "8c", 0.3964, 0.3964, 0.3964]], "relaxed_in": "r²SCAN+rVV10", "starting_structure": "a calculated one from the Alexandria database"}, "ground_state": {"method": "r²SCAN+rVV10", "program": "dft", "energy_above_hull_meV_per_atom": 69, "magnetic_order": "none"}, "notes_on_the_results": {"notes": ["The bands are r²SCAN's, corrected by a fit to HSE06's own levels at 34 k-points. Near the edges the fit misses a point that is left out of it by about 8 meV, on average.", "The bands have next to no gap or overlap, against next to no gap or overlap in r²SCAN with spin–orbit coupling. A narrow gap or an overlap can change much with the method, and these results with it.", "Within 0.3 eV of their top, the valence bands have maxima at Γ (one valley) and at Γ (one valley, 0.07 eV lower).", "The undoped crystal's own electrons and holes change the coefficient by 10 μV/K or more up to 10¹⁸ per cm³ at 300 K, up to 10¹⁹ at 600 K and up to 10¹⁹ at 900 K, and the second set's often at heavier doping and lower temperature too. Those values hang on the gap, and on giving electrons and holes the same relaxation time.", "The undoped values hang on the gap, and the coefficient above all on the assumption that electrons and holes have the same relaxation time. At 600 and 900 K the two sets disagree even in its sign, so the bands alone don't settle it.", "A null Seebeck coefficient at one doping is where the Fermi level would lie over 0.5 eV beyond the gap, which wasn't calculated.", "The highest power factor is sought among the dopings of 10¹⁷ to 10²¹ per cm³ that give the coefficient the carriers' own sign, and leave the Fermi level within 0.5 eV of the gap. At 600 and 900 K its coefficient is under 100 μV/K in size, so the carriers' own conduction of heat would leave a poor thermoelectric.", "The remaining notes are on the crystal's structure and ground state.", "Another structure of this formula, one built by analogy with a form of PbSe₂, in space group I4/mcm, lies 19 meV per atom below the crystal.", "Spin–orbit coupling takes the ground state's density of states at the Fermi level from 0.00 to 0.04 per eV per atom."]}, "run_times": {"this_property": ["r²SCAN single point, 2 runs (12 atoms): 8 s (3×3×3 k-mesh) and 11 s (5×5×5 k-mesh) on 4 vCPUs (AMD EPYC).", "r²SCAN single point with band energies, 2 runs (12 atoms, 54 k-points): 12 s (bands at 9 k-points) and 23 s (bands at 32 k-points) on 4 vCPUs (AMD EPYC).", "r²SCAN+SOC single point with band energies, 6 runs (12 atoms, 54 k-points): from 8 s (bands at 4 k-points) to 79 s (bands at 45 k-points) on 16 vCPUs, summing to 3.2 min.", "Gaussian-process model of a hybrid's correction to the bands, 3 runs: 1 s each on 4 vCPUs (Intel Xeon), summing to 3 s.", "HSE06+SOC single point with band energies, 5 runs (12 atoms, 3×3×3 k-mesh, bands at 6 k-points, light settings): 2.4 to 6.4 min each on 16 vCPUs, summing to 21 min.", "BoltzTraP2, band interpolation and Boltzmann transport (12 atoms, 8 bands, 41 irreducible k-points): 4 s on 4 vCPUs (Intel Xeon).", "BoltzTraP2, band interpolation and search for valleys (12 atoms, 8 bands, 41 irreducible k-points): 3 s on 4 vCPUs (Intel Xeon).", "Together these used 6.6 vCPU-hours."]}}